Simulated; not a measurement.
{"formula": "CaIr3Si7", "space_group": "R-3c", "property": "electric field gradients and quadrupole couplings", "method": {"name": "r²SCAN", "program": "dft", "known_error": "These runs use's own PAW data, which differ from the ground state's."}, "notes": ["The gradients are for atoms at rest. Vzz is the tensor's principal value of largest size. A coupling is the size of eQVzz/h, for the isotope's tabulated quadrupole moment Q (Stone, IAEA, INDC(NDS)-0833, 2021). A site's number counts its element's sites in the structure's order.", "Spin–orbit coupling is left out, which can move the gradients at and beside Ir. In our tests it moved some heavy elements' by next to nothing, and Bi's in Bi₂Se₃ by over half."], "caution": "Some of these results are doubtful; see the notes after them.", "structure": {"cell": {"a": 7.601, "c": 20.002}, "sites": [["Ca", "6b", 0, 0, 0], ["Ir", "18e", 0.3206, 0, 0.25], ["Si", "6a", 0, 0, 0.25], ["Si", "36f", 0.0129, 0.2016, 0.1372]], "relaxed_in": "r²SCAN", "starting_structure": "a calculated one from the Materials Project"}, "values": {"sites": {"Ca": {"Vzz_1e21_V_per_m2": 1.85, "asymmetry": 0.0, "isotope": "43Ca", "quadrupole_coupling_size_MHz": 1.82, "highest_NQR_line_MHz": 0.39}, "Ir": {"Vzz_1e21_V_per_m2": -5.27, "asymmetry": 0.95, "Vzz_axis": "at 90° to its shortest bond (to Si)", "isotope": "191Ir", "quadrupole_coupling_size_MHz": 104, "highest_NQR_line_MHz": 59.3}, "Si1": {"Vzz_1e21_V_per_m2": 4.94, "asymmetry": 0.0}, "Si2": {"Vzz_1e21_V_per_m2": 4.6, "asymmetry": 0.41}}}, "ground_state": {"method": "r²SCAN", "program": "dft", "energy_above_hull_meV_per_atom": 0, "magnetic_order": "none"}, "notes_on_the_results": {"notes": ["By Löwdin's projections in the DFT code, Ir's d orbitals hold 8.10 electrons, and dxy + dx²−y² − (dxz + dyz)/2 − dz² is −0.20, with z along the axis of Vzz. These counts move charge from anions to cations, so they compare only between sites with like neighbours, and to about 0.03 electron. A positive imbalance makes Vzz more positive, but uneven p orbitals, which aren't counted, often outweigh it.", "The gradient at Ir is less sure than the known error says.", "At Ca, Si1 and Si2, a coarser mesh of k-points may change the gradient by up to a quarter, or by 0.04 × 10²¹ V/m² where it is small.", "Where the asymmetry is near 1, Vzz's sign and axis say little."]}, "run_times": {"this_property": ["r²SCAN single point with electric field gradients (22 atoms, 9×9×9 k-mesh): 3.2 min on 4 vCPUs (Intel Xeon).", "r²SCAN single point with electric field gradients on a coarser k-mesh as a check (22 atoms, 320 k-points): 42 s on 4 vCPUs (Intel Xeon).", "r²SCAN single point (22 atoms, 320 k-points): 14 s on 16 vCPUs (Intel Xeon).", "Together these used 19 vCPU-minutes."]}}